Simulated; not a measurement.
{"formula": "SrPd2Al2", "space_group": "I4/mmm", "property": "Bader charges", "method": {"name": "r²SCAN, with Bader's analysis of the density", "program": "our DFT code", "known_error": "In our tests on over 100 crystals, our DFT code's and VASP's mean charges of an element differed by 0.01 e in the median, and by about 0.3 e at most, in perchlorates, where our DFT code's match a calculation with all the electrons."}, "notes": ["A Bader charge is not an oxidation state: in a salt it's usually smaller, and in an alloy it also counts how the atoms share the space.", "Our own script averages the atoms' charges, and gives any maximum of the density on a bond between two like atoms of a non-metal or metalloid to those atoms.", "Electrons between the atoms, as in an electride, count as an atom's unless the density has a maximum there."], "caution": "The crystal's structure or ground state is in some doubt; see the notes after the results.", "structure": {"cell": {"a": 4.207, "c": 11.409}, "sites": [["Sr", "2a", 0, 0, 0], ["Pd", "4e", 0, 0, 0.3732], ["Al", "4d", 0, 0.5, 0.25]], "relaxed_in": "r²SCAN", "starting_structure": "a calculated one, made by putting other elements into a structure from the Materials Project or the Crystallography Open Database and relaxing it with the learned potential PET-OMat"}, "values": {"mean_charges_e": {"Sr": 1.39, "Pd": -2.24, "Al": 1.55}, "mean_basin_volumes_Å3": {"Sr": 18.6, "Pd": 31.4, "Al": 9.7}}, "ground_state": {"method": "r²SCAN", "program": "our DFT code", "energy_above_hull_meV_per_atom": 32, "magnetic_order": "none"}, "notes_on_the_results": {"notes": ["The remaining notes are on the crystal's structure and ground state.", "Another structure of this formula, one from Alexandria in space group P4/nmm, lies 18 meV per atom below the crystal."]}, "run_times": {"this_property": ["Our DFT code, r²SCAN single point with Bader charges (5 atoms, 864 k-points): 20 s on 4 vCPUs (Intel Xeon)."]}}